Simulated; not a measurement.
{"formula": "Sr2Rh2Zn3", "space_group": "C2/m", "property": "orbital make-up of the electronic states", "method": {"name": "r²SCAN, with Löwdin's projections of the states", "program": "our DFT code", "known_error": "In our tests on 61 crystals, our DFT code and VASP agreed within 0.05 eV on a centre and 1 point on a share nine times in ten, but another choice of orbitals often changes a share by 10 to 60% of itself, and typically moves a centre by 0.1 eV, or by 0.3 for an early metal's d and 0.7 for a metal's p."}, "notes": ["Our DFT code projects the states on free atoms' orbitals, made orthogonal by Löwdin's method, and our own script averages over energy, so counts and shares are approximate.", "A shell's centre is the mean energy of the middle 80% of its filled states, over all its element's atoms, and its marks are the means around their 10% and 90% points. Its count includes its share of the bonds, so a formally empty shell has one too.", "In our tests against measurement (in arXiv:1505.05245 and arXiv:2007.11150), r²SCAN put the d states of Zn and Cd 1.6 to 3.2 eV too high.", "Energies are from the Fermi level, and states are counted down to −12 eV, or −17 for Zn 3d. A shell may have gaps between its marks, so its centre is a mean and needn't be a level. Weight in a distant band can pull a mark far out, and the centre too.", "Densities of states are of both spins, and are converged to about 5%, except beside narrow peaks and in dips. Those at the Fermi level are averaged over about 0.1 eV, so beside a steep edge they take in its tail.", "The empty d shell of Sr is projected on for the shares, and not for the counts.", "The d shell of Sr is wide enough to take in part of the neighbours' states, so its weight at the Fermi level can be too high."], "caution": "Some of these results are doubtful; see the notes after them.", "values": {"filled_shells": {"Rh 4d": {"electrons_per_atom": 9.0, "centre_eV": -2.0, "lower_mark_eV": -3.5, "upper_mark_eV": -1.0}, "Zn 3d": {"electrons_per_atom": 10.0, "centre_eV": -7.23, "lower_mark_eV": -7.6, "upper_mark_eV": -6.9}}, "states_at_the_fermi_level_per_eV_per_atom": 0.44, "mean_states_per_eV_per_atom_in_ranges_from_the_fermi_level": {"−1.5 to 0 eV": 0.66, "−0.3 to 0 eV": 0.49, "0 to 0.3 eV": 0.4, "0 to 1.5 eV": 0.49}, "shares_at_the_fermi_level_percent": {"Rh 4d": 30, "Sr 4d": 29, "Zn 3d": 1, "the rest": 40}, "states_at_the_fermi_level_per_eV_per_atom_of_its_element": {"Sr 4d": 0.44, "Rh 4d": 0.46, "Zn 3d": 0.011}}, "structure": {"cell": {"a": 10.943, "b": 4.163, "c": 7.427, "beta": 119.15}, "sites": [["Sr", "4i", 0.3676, 0, 0.2312], ["Rh", "4i", 0.367, 0, 0.802], ["Zn", "2a", 0, 0, 0], ["Zn", "4i", 0.1661, 0, 0.4251]], "relaxed_in": "r²SCAN", "starting_structure": "a calculated one from the Alexandria database"}, "ground_state": {"method": "r²SCAN", "program": "our DFT code", "energy_above_hull_meV_per_atom": 2, "magnetic_order": "none"}, "notes_on_the_results": {"notes": ["Within 1.5 eV of the Fermi level the density of states, per eV and atom and averaged over about 0.1 eV, is highest (1.32) at the lower end of that range. Within 1.5 eV of the Fermi level it is lowest (0.37) at −0.85 eV.", "The rest of the states lies in shells that aren't named, such as most elements' outer s, or in no orbital, as between the atoms. At the Fermi level it is so large that the named shells are a poor description. Most metals' empty p shells aren't projected on, so their neighbours' counts and shares take in part of that weight."]}, "run_times": {"this_property": ["Our DFT code, r²SCAN single point with density of states, 2 runs (7 atoms, 10×10×10 k-mesh, 18×18×18 k-mesh for the density of states): 62 to 80 s each on 16 vCPUs (AMD EPYC).", "Of these, the runs added for the analysis of the shells (methods run: r²SCAN) used 17 vCPU-minutes.", "Of these, the runs added for the analysis of the Fermi level (methods run: r²SCAN) used 21 vCPU-minutes.", "A calculation may also rest on runs that weren't added for it."]}}